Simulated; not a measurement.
{"material": "amorphous Sn₄₁Zn₃₄Ga₂₅ oxide", "nominal_atomic_percent": {"Ga": 9.86, "O": 60.55, "Sn": 16.17, "Zn": 13.41}, "how_its_cells_were_made": "The learned potential PET-MAD-S 1.6 cooled 6 melts of about 100 atoms (starting temperature 3300 to 3800 K) at 73 to 220 K/ps, with its pressure corrected to DFT's, to 45% of their starting temperature, and then to 300 K in a few ps. VASP, in r²SCAN+rVV10 without spin, then relaxed each glass's atoms and volume at 0 K. Springs kept the hot anions from pairing. So fast a quench leaves more disorder than a real glass has, and the composition may really crystallise or unmix.", "cell": "Number 5 of 6. One cell's values scatter about the glass's.", "atoms_in_the_cell": {"Ga": 10, "O": 60, "Sn": 16, "Zn": 13}, "structure": {"method": "A learned potential's quench, last relaxed in r²SCAN+rVV10 by our DFT code.", "cubic_cell_side_angstrom": 10.633, "positions_angstrom": {"Ga": [[4.9, 7.44, 2.69], [5.28, 4.77, 10.39], [0.18, 3.24, 0.19], [9.29, 7.51, 9.28], [4.24, 9.7, 7.53], [5.65, 4.46, 6.44], [6.94, 1.76, 6.72], [7.18, 6.44, 0.54], [4.08, 2.6, 8.25], [1.43, 8.52, 6.96]], "O": [[9.43, 3.95, 1.25], [8.57, 2.0, 5.65], [3.45, 0.3, 6.37], [1.09, 5.04, 4.33], [10.62, 1.42, 0.04], [2.91, 6.63, 10.12], [6.28, 4.54, 4.75], [1.18, 2.71, 6.4], [5.09, 9.47, 9.16], [4.15, 3.91, 0.94], [0.73, 10.09, 6.08], [7.79, 0.51, 7.84], [2.13, 5.23, 7.29], [3.3, 8.31, 3.71], [5.4, 1.34, 7.99], [4.18, 3.26, 6.43], [7.07, 4.57, 0.14], [5.31, 6.18, 7.15], [1.01, 6.23, 1.89], [7.11, 1.82, 2.45], [4.41, 0.67, 2.92], [6.29, 0.87, 5.18], [8.84, 9.84, 5.29], [4.51, 4.26, 8.85], [10.34, 8.12, 7.51], [6.57, 6.45, 2.29], [1.6, 10.59, 3.62], [0.82, 7.71, 5.06], [2.46, 9.15, 0.6], [10.49, 9.3, 10.57], [5.21, 1.0, 0.33], [10.04, 8.29, 2.78], [7.58, 2.1, 9.93], [7.49, 10.19, 0.48], [5.04, 8.88, 1.57], [6.95, 3.52, 7.34], [1.36, 3.59, 1.84], [2.84, 2.59, 4.14], [3.2, 8.06, 7.13], [2.54, 1.79, 8.84], [2.26, 1.13, 1.3], [9.79, 3.61, 9.14], [9.7, 0.3, 2.83], [5.76, 7.6, 4.36], [5.56, 6.64, 10.29], [7.95, 7.1, 5.84], [5.78, 8.9, 6.67], [1.54, 4.21, 10.0], [9.99, 4.95, 6.72], [3.45, 5.76, 4.98], [0.15, 6.51, 9.57], [7.98, 6.18, 8.72], [7.31, 9.83, 3.2], [10.42, 0.72, 8.04], [9.11, 5.65, 3.91], [8.1, 8.76, 8.48], [8.59, 7.56, 0.44], [1.99, 9.88, 8.49], [3.58, 6.19, 2.27], [10.33, 2.78, 3.77]], "Sn": [[1.67, 0.93, 7.21], [0.02, 9.51, 4.2], [6.02, 0.03, 1.9], [2.14, 6.7, 3.71], [10.42, 4.65, 2.82], [0.49, 4.93, 8.37], [6.88, 7.4, 7.55], [9.32, 9.91, 7.24], [1.34, 1.84, 3.01], [1.46, 0.06, 10.32], [6.45, 0.42, 9.47], [9.08, 9.35, 1.42], [2.49, 4.07, 5.56], [8.14, 1.04, 3.98], [7.2, 6.13, 4.17], [2.55, 5.14, 0.87]], "Zn": [[7.74, 2.93, 1.06], [4.29, 1.26, 4.81], [4.33, 7.37, 5.67], [9.9, 6.54, 5.66], [3.97, 2.06, 1.37], [3.06, 9.84, 2.42], [7.89, 4.18, 8.9], [9.27, 1.65, 9.2], [1.18, 7.66, 0.22], [6.66, 9.34, 5.0], [9.98, 3.26, 5.77], [3.56, 6.06, 8.32], [4.23, 8.24, 10.48]]}}, "density": {"method": "The volume that VASP's r²SCAN+rVV10 gave after the learned potential's quench.", "known_error": "It was 4% from the measured density (root mean square) in 45 oxide glasses and dense films.", "g_per_cm3": 6.09}, "thermal_conductivity": {"method": "Calculated by the harmonic theory of Allen and Feldman, in r²SCAN+rVV10 without spin, by our plane-wave PAW DFT code. That relaxed the cell's atoms again at its volume, to 0.003 eV/Å, and found its force constants by perturbation theory, at 500 eV and Γ. They were interpolated to 4×4×4 wavevectors, with the long-ranged forces of the Born charges. A mode's diffusivity sums its couplings to the others by the heat flux, and we gave that sum's delta function a Gaussian's standard deviation of 1.1 meV, which is four spacings of the lower half of the modes. The modes have Bose–Einstein statistics, and the structure is frozen at every temperature. Anharmonicity, the long free paths of sound waves, any electrons' heat and a film's interfaces are left out.", "known_error": "It usually reads low, and it failed its check on films. For about 55 bulk oxide glasses at room temperature, it gave a median 0.8 of the measured value, and 0.65 to 1.1 for eight in ten. About a quarter of those were measured as diffusivities, which we multiplied by our own heat capacities. For 19 oxide and nitride films the median was 0.8 too, but that range was 0.5 to 1.6, and it predicted the changes between one laboratory's films no better than assuming none. In–Zn and In–Ga–Zn oxides read 0.45 to 0.75, and no oxide of Hf or Zr could be checked. Other temperatures are nearly unchecked, and the cold values can be much lower still, as Si₃N₄'s was at 100 K.", "at_300_k_w_per_m_k": 0.822, "along_x_y_and_z_at_300_k_w_per_m_k": [0.876, 0.76, 0.83], "by_temperature_w_per_m_k": {"100 K": 0.446, "150 K": 0.596, "200 K": 0.7, "250 K": 0.772, "300 K": 0.822, "400 K": 0.884, "500 K": 0.918, "600 K": 0.938}}, "dielectric_response": {"method": "Perturbation theory in r²SCAN+rVV10 by our DFT code, on a shifted 2×2×2 mesh, with the ions' part from the harmonic modes at Γ. One soft mode can dominate that part in a cell.", "known_error": "These weren't themselves checked against measurements. In 356 oxide cells both constants were a median 2% above those of a method in VASP, whose static constant erred by about 25% against measured oxides. That one was 1.6 to 1.8 times too high for five of nine films with much La or Zr, and only 0.4 to 0.6 of the four highest measured constants, those of Nb₂O₅, SrTa₂O₆, LaLuO₃ and a bismuth borate.", "electronic_dielectric_constant": 4.1, "static_dielectric_constant": 14.9, "mean_born_charges_e": {"Ga": 2.99, "O": -2.05, "Sn": 3.97, "Zn": 2.26}}, "notes_on_the_results": {"remarks": ["1 of the 6 melts showed Bragg peaks at first, and ended amorphous only when cooled again, faster."]}, "run_times": ["r²SCAN+rVV10 relaxation, perturbation theory with a field and Allen–Feldman sums in our DFT code (99 atoms): 623 s on 16 vCPUs (AMD EPYC)."]}